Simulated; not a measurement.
{"series": "H that takes the H off one passivated site (at H109, a dangling bond on Si, backed by two Si and one Ge (a model of the Pb1 centre)) in a stack of SiO₂ on strained Si₀.₇₅Ge₀.₂₅(001), by that H", "what_changes": "that H", "about": "These values are gathered from the members' own records, and the series may have further members that aren't given here. A pair of members is compared in the methods that have both. The methods disagree on it if two put it in opposite orders, each by more than any stated margin, and it's otherwise too close to tell if one is within that margin. Signs are counted likewise. A percentage is null where the mean size is within the margin. Agreement between methods doesn't show that they're right.", "quantities": [{"quantity": "the barrier from the start, in eV", "methods_and_checks": ["Plane-wave PAW DFT, with waves that fade out about a cutoff of 510 eV and end at 561, the one k-point (¼, ¼, ¼) and 0.01 eV of Gaussian smearing. A learned potential proposed each route, and r²SCAN and HSE06 each relaxed its ends and its elastic band, unless a member's note says otherwise. The other hybrids are single points on HSE06's path, and the other functionals on r²SCAN's. Each member has its own lowest route, so the partner atoms can differ, as well as what the series changes. A route has a start and an end. Each is this route's own local minimum, with the reactants or the products side by side, and their lowest form can lie well under it. A site alone was relaxed once from the clean stack's structure, with no search for lower forms. Against 10 measured activation energies of H₂'s reaction with dangling bonds and of the H's loss, with zero-point terms, HSE06 was 0.35 eV off on average (16% of their size). That missed our marks, but beat predicting no change between like cases. The others' mean misses were: HISS 0.36 eV (17%), r²SCAN 0.39 eV (18%). At the Si and Ge of a channel, its barriers counted from H₂ in the gas were on average 0.33 eV too low (21%), and its energies to free an H atom 0.48 eV too high (18%). Some of the measured barriers count from H₂ dissolved in the oxide, which could move that first error by 0.1 eV (6%) either way. Those are all in Si, SiGe, SiC or SiO₂, and no other material's, passivant's or step's energy was checked. On SiO₂ on strained Si₀.₇₅Ge₀.₂₅(001): The disorder of so small a cell leaves a built-in field of about 0.5 V/nm in the film, in HSE06, which shifts its levels with depth. The alloy's order has two planes of pure Si and two of half Ge in turn, which a trend with depth will follow. The three planes beside interface 2 have no Ge."], "members": [{"member": "H in a bond of the channel, with the charge +1", "note": "The step is Si–H + H in a bond of the channel → bare Si + H₂, in a cell of charge +1. In HSE06 the end's H₂ is stretched, so it is bound to the site and not free. In r²SCAN the program warned that an end may lie above its minimum, which would make the barrier from it too low. In r²SCAN another route's start, with the reactants placed otherwise, lies 0.70 eV under this one's, so the barrier from there is that much higher. The two paths differ in whether Si102–H210 changes, so some of the functionals' spread may come from that.", "HSE06": 0.68, "HISS": 0.8, "r²SCAN": 0.69}, {"member": "H in a bond of the channel, with the charge −1", "note": "The step is Si–H + H in a bond of the channel → bare Si + H₂, in a cell of charge −1. In HSE06 and r²SCAN H210 starts on Si99 alone, and not midway in a bond. In r²SCAN another route's start, with the reactants placed otherwise, lies 1.03 eV under this one's, so the barrier from there is that much higher. In r²SCAN another route's end, with the products placed otherwise, lies 0.17 eV under this one's, so the barrier from there is that much higher.", "HSE06": 1.24, "HISS": 1.45, "r²SCAN": 1.13}, {"member": "a proton on an anion", "note": "The step is Si–H + H on an anion → bare Si + H₂, in a cell of charge +1. In HSE06 and r²SCAN the end's H₂ is stretched, so it is bound to the site and not free. In r²SCAN another route's start, with the reactants placed otherwise, lies 0.11 eV under this one's, so the barrier from there is that much higher.", "HSE06": 0.31, "HISS": 0.38, "r²SCAN": 0.22}], "agreement": {"margin": 0.05, "all methods": {"on_each_member's_sign": {"agree": 3, "disagree": 0}, "on_each_pair's_order": {"agree": 3, "disagree": 0}}, "HISS against HSE06": {"on_each_member's_sign": {"agree": 3, "disagree": 0}, "on_each_pair's_order": {"agree": 3, "disagree": 0}, "mean_difference": 0.133, "mean_absolute_difference_as_percent_of_the_mean_size": 17.9, "mean_absolute_difference_in_changes_between_members_as_percent_of_their_mean_size": 15.1}, "r²SCAN against HSE06": {"on_each_member's_sign": {"agree": 3, "disagree": 0}, "on_each_pair's_order": {"agree": 3, "disagree": 0}, "mean_difference": -0.0633, "mean_absolute_difference_as_percent_of_the_mean_size": 9.4, "mean_absolute_difference_in_changes_between_members_as_percent_of_their_mean_size": 12.9}}}, {"quantity": "the reverse barrier, in eV", "methods_and_checks": ["Plane-wave PAW DFT, with waves that fade out about a cutoff of 510 eV and end at 561, the one k-point (¼, ¼, ¼) and 0.01 eV of Gaussian smearing. A learned potential proposed each route, and r²SCAN and HSE06 each relaxed its ends and its elastic band, unless a member's note says otherwise. The other hybrids are single points on HSE06's path, and the other functionals on r²SCAN's. Each member has its own lowest route, so the partner atoms can differ, as well as what the series changes. A route has a start and an end. Each is this route's own local minimum, with the reactants or the products side by side, and their lowest form can lie well under it. A site alone was relaxed once from the clean stack's structure, with no search for lower forms. Against 10 measured activation energies of H₂'s reaction with dangling bonds and of the H's loss, with zero-point terms, HSE06 was 0.35 eV off on average (16% of their size). That missed our marks, but beat predicting no change between like cases. The others' mean misses were: HISS 0.36 eV (17%), r²SCAN 0.39 eV (18%). At the Si and Ge of a channel, its barriers counted from H₂ in the gas were on average 0.33 eV too low (21%), and its energies to free an H atom 0.48 eV too high (18%). Some of the measured barriers count from H₂ dissolved in the oxide, which could move that first error by 0.1 eV (6%) either way. Those are all in Si, SiGe, SiC or SiO₂, and no other material's, passivant's or step's energy was checked. On SiO₂ on strained Si₀.₇₅Ge₀.₂₅(001): The disorder of so small a cell leaves a built-in field of about 0.5 V/nm in the film, in HSE06, which shifts its levels with depth. The alloy's order has two planes of pure Si and two of half Ge in turn, which a trend with depth will follow. The three planes beside interface 2 have no Ge."], "members": [{"member": "H in a bond of the channel, with the charge +1", "note": "The step is Si–H + H in a bond of the channel → bare Si + H₂, in a cell of charge +1. In HSE06 the end's H₂ is stretched, so it is bound to the site and not free. In r²SCAN the program warned that an end may lie above its minimum, which would make the barrier from it too low. In r²SCAN another route's start, with the reactants placed otherwise, lies 0.70 eV under this one's, so the barrier from there is that much higher. The two paths differ in whether Si102–H210 changes, so some of the functionals' spread may come from that.", "HSE06": 0.5, "HISS": 0.56, "r²SCAN": 0.53}, {"member": "H in a bond of the channel, with the charge −1", "note": "The step is Si–H + H in a bond of the channel → bare Si + H₂, in a cell of charge −1. In HSE06 and r²SCAN H210 starts on Si99 alone, and not midway in a bond. In r²SCAN another route's start, with the reactants placed otherwise, lies 1.03 eV under this one's, so the barrier from there is that much higher. In r²SCAN another route's end, with the products placed otherwise, lies 0.17 eV under this one's, so the barrier from there is that much higher.", "HSE06": 1.07, "HISS": 1.24, "r²SCAN": 0.99}, {"member": "a proton on an anion", "note": "The step is Si–H + H on an anion → bare Si + H₂, in a cell of charge +1. In HSE06 and r²SCAN the end's H₂ is stretched, so it is bound to the site and not free. In r²SCAN another route's start, with the reactants placed otherwise, lies 0.11 eV under this one's, so the barrier from there is that much higher.", "HSE06": 0.12, "HISS": 0.16, "r²SCAN": 0.1}], "agreement": {"margin": 0.05, "all methods": {"on_each_member's_sign": {"agree": 3, "disagree": 0}, "on_each_pair's_order": {"agree": 3, "disagree": 0}}, "HISS against HSE06": {"on_each_member's_sign": {"agree": 3, "disagree": 0}, "on_each_pair's_order": {"agree": 3, "disagree": 0}, "mean_difference": 0.09, "mean_absolute_difference_as_percent_of_the_mean_size": 16.0, "mean_absolute_difference_in_changes_between_members_as_percent_of_their_mean_size": 13.7}, "r²SCAN against HSE06": {"on_each_member's_sign": {"agree": 3, "disagree": 0}, "on_each_pair's_order": {"agree": 3, "disagree": 0}, "mean_difference": -0.0233, "mean_absolute_difference_as_percent_of_the_mean_size": 7.7, "mean_absolute_difference_in_changes_between_members_as_percent_of_their_mean_size": 11.6}}}, {"quantity": "the reaction energy, in eV", "methods_and_checks": ["Plane-wave PAW DFT, with waves that fade out about a cutoff of 510 eV and end at 561, the one k-point (¼, ¼, ¼) and 0.01 eV of Gaussian smearing. A learned potential proposed each route, and r²SCAN and HSE06 each relaxed its ends and its elastic band, unless a member's note says otherwise. The other hybrids are single points on HSE06's path, and the other functionals on r²SCAN's. Each member has its own lowest route, so the partner atoms can differ, as well as what the series changes. A route has a start and an end. Each is this route's own local minimum, with the reactants or the products side by side, and their lowest form can lie well under it. A site alone was relaxed once from the clean stack's structure, with no search for lower forms. Against 10 measured activation energies of H₂'s reaction with dangling bonds and of the H's loss, with zero-point terms, HSE06 was 0.35 eV off on average (16% of their size). That missed our marks, but beat predicting no change between like cases. The others' mean misses were: HISS 0.36 eV (17%), r²SCAN 0.39 eV (18%). At the Si and Ge of a channel, its barriers counted from H₂ in the gas were on average 0.33 eV too low (21%), and its energies to free an H atom 0.48 eV too high (18%). Some of the measured barriers count from H₂ dissolved in the oxide, which could move that first error by 0.1 eV (6%) either way. Those are all in Si, SiGe, SiC or SiO₂, and no other material's, passivant's or step's energy was checked. On SiO₂ on strained Si₀.₇₅Ge₀.₂₅(001): The disorder of so small a cell leaves a built-in field of about 0.5 V/nm in the film, in HSE06, which shifts its levels with depth. The alloy's order has two planes of pure Si and two of half Ge in turn, which a trend with depth will follow. The three planes beside interface 2 have no Ge."], "members": [{"member": "H in a bond of the channel, with the charge +1", "note": "The step is Si–H + H in a bond of the channel → bare Si + H₂, in a cell of charge +1. In HSE06 the end's H₂ is stretched, so it is bound to the site and not free. In r²SCAN the program warned that an end may lie above its minimum, which would make the barrier from it too low. In r²SCAN another route's start, with the reactants placed otherwise, lies 0.70 eV under this one's, so the barrier from there is that much higher. The two paths differ in whether Si102–H210 changes, so some of the functionals' spread may come from that.", "HSE06": 0.18, "HISS": 0.24, "r²SCAN": 0.16}, {"member": "H in a bond of the channel, with the charge −1", "note": "The step is Si–H + H in a bond of the channel → bare Si + H₂, in a cell of charge −1. In HSE06 and r²SCAN H210 starts on Si99 alone, and not midway in a bond. In r²SCAN another route's start, with the reactants placed otherwise, lies 1.03 eV under this one's, so the barrier from there is that much higher. In r²SCAN another route's end, with the products placed otherwise, lies 0.17 eV under this one's, so the barrier from there is that much higher.", "HSE06": 0.17, "HISS": 0.21, "r²SCAN": 0.15}, {"member": "a proton on an anion", "note": "The step is Si–H + H on an anion → bare Si + H₂, in a cell of charge +1. In HSE06 and r²SCAN the end's H₂ is stretched, so it is bound to the site and not free. In r²SCAN another route's start, with the reactants placed otherwise, lies 0.11 eV under this one's, so the barrier from there is that much higher.", "HSE06": 0.19, "HISS": 0.22, "r²SCAN": 0.12}], "agreement": {"margin": 0.05, "all methods": {"on_each_member's_sign": {"agree": 3, "disagree": 0}, "on_each_pair's_order": {"agree": 0, "disagree": 0, "too_close_to_tell": 3}}, "HISS against HSE06": {"on_each_member's_sign": {"agree": 3, "disagree": 0}, "on_each_pair's_order": {"agree": 0, "disagree": 0, "too_close_to_tell": 3}, "mean_difference": 0.0433, "mean_absolute_difference_as_percent_of_the_mean_size": 24.1, "mean_absolute_difference_in_changes_between_members_as_percent_of_their_mean_size": null}, "r²SCAN against HSE06": {"on_each_member's_sign": {"agree": 3, "disagree": 0}, "on_each_pair's_order": {"agree": 0, "disagree": 0, "too_close_to_tell": 3}, "mean_difference": -0.0367, "mean_absolute_difference_as_percent_of_the_mean_size": 20.4, "mean_absolute_difference_in_changes_between_members_as_percent_of_their_mean_size": null}}}]}